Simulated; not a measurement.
{"material": "amorphous SiO₂/largely crystalline HfO₂ with an oxide layer of 75% Zr and 25% Dy", "family": "dipole layers between amorphous silica and largely crystalline hafnia", "design": {"dopant": "Dy", "codopant": "Zr", "share": 75}, "added_cations_1e14_per_cm2": {"Dy": 1.81, "Zr": 5.44}, "method": "Learned potentials made this structure. NEP89 quenched the two films, and PET-MAD relaxed them, and then, with every mass set to 25 u, melted the middle of the stack at 5000 K, held it at 3200 K for 4.5 ps, cooled it to 1400 K in 9 ps and then to 100 K, and relaxed it. r²SCAN in our DFT code at 500 eV (PAW, Γ point, dipole correction) then relaxed it for up to 12 steps, towards 0.12 eV/Å. Atoms tagged 0 stayed where the potentials put them, and those tagged 2 moved as one body. The undoped stacks' and crystalline oxides' values were calculated beforehand in our DFT code, with the same PAW files. A threshold shift is the vacuum step of a blank, which is the same stack with a layer of HfO₂, less this stack's. The learned potential is poor for open 4f shells, so it melted Y in place of Dy, and only the DFT relaxation tells the two apart. There Dy is trivalent, with its 4f electrons held in the core, so their levels are left out of the gap.", "check_against_measurements": "This method missed its check: for six elements, differences between mean shifts were 0.32 V off, where 0.25 was allowed and predicting no change gives 0.44. That supports a large change's direction, and not its size. The other quantities are unchecked. Measured with Dy alone, in other stacks: about −0.25 V from a 1 nm cap, of which an unknown share reached the interface (Van Elshocht et al., Journal of Vacuum Science and Technology B 27, 209, 2009). No measured shift was compared for Zr.", "limits": "There is no silicon channel, gate metal or fixed charge, and the layer was put at the interface by hand. The potentials have no explicit long-range electrostatics. PET-MAD's energies favour large dipoles more than r²SCAN's do, so it probably exaggerates differences between layers. The slab's free faces can set its gap. The melt's height is fixed by an assumed volume for each oxide, which the added thickness mostly repeats.", "note": "This is one small glass. Its step scatters from glass to glass by 0.6 to 1.2 V, depending on the layer, so only the mean of many is a prediction. A state's shares are as our DFT code divides it among the atoms, and another division would give other shares.", "caution": "Some of these results are doubtful; see the notes after them.", "zero_of_the_shifts": "The blank only adds HfO₂ to HfO₂, which should shift nothing, yet its vacuum step lies 0.26 ± 0.05 V from that of the stack with no layer, for an unknown cause. So the zero of these shifts is unsure by about that much, and those from the blank were mostly more negative than the measured ones. This layer's mean shift is negative from the blank and positive from the stack with no layer, so the calculation doesn't show which way it moves a threshold.", "threshold_shift_of_all_cells_V": {"mean": -0.199, "standard_error": 0.063, "cells": 128, "mean_from_the_stack_with_no_layer": 0.065}, "r2SCAN": {"vacuum_step_hafnia_less_silica_eV": -1.287, "slab_gap_eV": 4.235, "highest_filled_state_shares": {"O": 0.94, "Si": 0.01, "Hf": 0.04, "Zr": 0.0, "Dy": 0.01}, "lowest_empty_state_shares": {"O": 0.36, "Si": 0.0, "Hf": 0.19, "Zr": 0.45, "Dy": 0.0}, "threshold_shift_V": -0.298, "largest_force_left_eV_per_angstrom": 0.112, "dopants": {"Dy": {"effective_coordination_number": 4.76, "oxygen_bond_angstrom": 2.248, "share_of_its_oxygens_on_Si": 0.45, "share_of_its_oxygens_on_Hf": 0.36}, "Zr": {"effective_coordination_number": 5.25, "oxygen_bond_angstrom": 2.088, "share_of_its_oxygens_on_Si": 0.31, "share_of_its_oxygens_on_Hf": 0.62}}, "Si_O_Si_bridges": 43, "oxygens_on_one_Si": 10, "O_O_bonds": 0}, "structure_from_the_learned_potentials": {"cell_angstrom": [10.5, 10.5, 29.0], "elements": "O O Si O O O O Si O O O Si O O O Si O Si Si O O O O O O O Si O Si Si O O O Si O O Si O Si O Si O O O O Si O O Si O Si O O O O Si O O Si O O Si Si O O Si Si O Si Si O O O Hf O Hf O Hf Hf Hf Hf Hf O O O O O Hf O O O O O O O Hf O Hf O Hf O Hf O O Hf O Hf O Hf O O O Hf O O O O Hf O O O O O Hf O Hf Hf O O O Hf O Hf O O O O Hf O Hf O O O O O O O Zr Zr Zr Zr O Dy O Zr O O O Dy O O O O Zr O O O", "tags": "01110110011110011111010011011001010100000110011000001100011110110000110111122212122222121112121122212221112212111122212212121121121111112222212111111111111111111111111", "positions_angstrom": [[8.967, 6.445, 8.168], [1.217, 2.015, 12.451], [1.485, 1.959, 10.842], [4.897, 6.632, 9.856], [9.405, 0.626, 8.054], [8.553, 6.332, 12.339], [9.286, 4.897, 10.303], [9.169, 3.607, 6.299], [5.308, 5.463, 5.34], [5.529, 3.061, 13.269], [7.582, 8.891, 12.365], [7.46, 7.384, 11.783], [3.852, 8.116, 11.735], [7.286, 8.563, 7.932], [1.901, 3.538, 7.581], [2.839, 8.328, 15.512], [8.86, 0.162, 10.887], [1.988, 4.319, 8.976], [9.784, 10.492, 9.536], [2.869, 9.48, 9.687], [4.008, 9.13, 7.421], [3.582, 4.678, 9.118], [6.119, 5.39, 7.773], [0.86, 5.498, 8.841], [4.562, 0.049, 11.522], [7.3, 1.162, 12.682], [3.455, 10.267, 8.416], [7.704, 3.749, 11.967], [3.28, 9.502, 11.243], [6.698, 5.622, 6.221], [3.082, 10.198, 5.259], [0.635, 0.82, 10.013], [2.336, 0.606, 7.592], [8.263, 10.387, 12.396], [7.866, 4.524, 5.874], [4.046, 8.836, 16.472], [9.377, 0.523, 6.427], [7.292, 7.122, 5.865], [1.704, 3.716, 5.978], [3.676, 7.601, 5.125], [1.979, 0.696, 5.997], [2.111, 10.061, 12.151], [6.027, 6.747, 12.171], [3.804, 6.419, 7.305], [4.608, 0.813, 8.939], [2.556, 6.278, 13.423], [5.84, 2.286, 10.781], [8.884, 2.026, 5.975], [8.414, 7.812, 8.842], [9.402, 3.874, 7.884], [4.685, 5.792, 8.496], [0.396, 0.261, 5.85], [1.302, 3.413, 10.14], [2.088, 4.971, 14.307], [2.661, 4.949, 5.415], [9.754, 5.168, 8.789], [0.123, 4.007, 5.617], [10.088, 4.293, 12.877], [6.617, 2.587, 12.209], [1.327, 7.196, 13.043], [7.627, 7.453, 10.188], [7.172, 8.71, 6.298], [8.936, 4.802, 11.881], [3.114, 1.893, 10.744], [8.358, 9.813, 5.929], [4.127, 9.036, 5.804], [3.829, 6.07, 5.722], [2.122, 2.226, 5.422], [4.592, 6.725, 11.453], [4.599, 1.332, 10.475], [5.762, 9.239, 5.632], [9.654, 8.867, 9.202], [0.395, 6.92, 19.389], [7.331, 2.958, 17.747], [7.364, 4.256, 16.158], [3.846, 9.429, 22.34], [0.345, 5.548, 23.82], [2.094, 1.592, 23.444], [3.746, 3.151, 18.418], [7.342, 4.185, 22.35], [5.681, 5.666, 19.744], [2.095, 6.844, 23.448], [9.085, 5.595, 21.869], [7.347, 7.993, 23.875], [9.082, 0.344, 21.857], [0.344, 7.99, 23.871], [3.821, 9.688, 20.203], [0.344, 4.182, 22.346], [7.248, 1.662, 19.44], [10.287, 9.577, 16.248], [3.867, 6.955, 20.149], [5.597, 8.314, 22.059], [3.571, 5.726, 12.242], [2.093, 5.594, 21.865], [2.625, 2.323, 14.646], [2.184, 5.423, 16.404], [7.342, 2.74, 23.873], [7.344, 9.431, 22.34], [9.091, 3.068, 22.057], [9.032, 5.713, 19.729], [9.094, 8.314, 22.056], [0.343, 9.43, 22.342], [7.339, 0.298, 23.815], [0.295, 4.435, 20.194], [3.941, 8.277, 18.61], [0.367, 9.716, 20.137], [9.09, 1.594, 23.443], [5.593, 3.068, 22.059], [2.058, 0.484, 19.725], [5.596, 5.597, 21.867], [3.873, 1.712, 19.93], [5.63, 7.091, 18.222], [0.301, 3.049, 18.548], [4.73, 0.624, 14.692], [3.846, 0.295, 23.813], [2.096, 3.065, 22.054], [0.345, 2.738, 23.866], [9.059, 0.498, 19.727], [5.592, 0.345, 21.855], [3.845, 7.989, 23.871], [7.393, 4.512, 20.276], [2.095, 8.315, 22.056], [8.804, 6.836, 17.818], [5.596, 6.844, 23.453], [2.756, 6.704, 17.944], [8.961, 5.449, 16.306], [5.592, 1.591, 23.443], [9.079, 9.452, 18.451], [3.796, 4.425, 20.114], [0.336, 0.297, 23.813], [5.55, 0.608, 19.814], [0.235, 1.721, 20.022], [2.14, 5.829, 19.761], [1.92, 4.395, 18.268], [2.122, 9.454, 18.298], [2.002, 1.891, 18.19], [7.341, 5.548, 23.831], [9.093, 6.845, 23.452], [3.841, 2.737, 23.873], [3.844, 4.181, 22.347], [2.091, 0.342, 21.86], [9.017, 4.212, 18.245], [3.844, 5.547, 23.822], [3.725, 4.163, 16.522], [5.565, 9.685, 18.354], [3.439, 7.05, 14.65], [2.25, 9.609, 14.72], [0.774, 3.242, 14.081], [9.022, 0.55, 15.826], [2.962, 0.671, 13.66], [7.318, 8.347, 18.456], [9.208, 10.232, 13.737], [4.97, 2.888, 15.246], [7.123, 1.557, 16.171], [5.645, 10.448, 16.383], [7.314, 9.421, 16.401], [0.33, 4.55, 16.193], [9.181, 6.819, 15.022], [10.454, 8.319, 14.301], [9.31, 1.646, 17.815], [5.006, 1.703, 17.48], [10.075, 2.052, 15.096], [5.698, 4.044, 18.432], [0.347, 8.541, 18.047], [1.447, 7.577, 16.089], [7.301, 9.71, 20.212], [7.43, 6.987, 19.986]]}, "structure_after_r2SCAN": {"cell_angstrom": [10.5, 10.5, 29.0], "elements": "O O Si O O O O Si O O O Si O O O Si O Si Si O O O O O O O Si O Si Si O O O Si O O Si O Si O Si O O O O Si O O Si O Si O O O O Si O O Si O O Si Si O O Si Si O Si Si O O O Hf O Hf O Hf Hf Hf Hf Hf O O O O O Hf O O O O O O O Hf O Hf O Hf O Hf O O Hf O Hf O Hf O O O Hf O O O O Hf O O O O O Hf O Hf Hf O O O Hf O Hf O O O O Hf O Hf O O O O O O O Zr Zr Zr Zr O Dy O Zr O O O Dy O O O O Zr O O O", "tags": "01110110011110011111010011011001010100000110011000001100011110110000110111122212122222121112121122212221112212111122212212121121121111112222212111111111111111111111111", "positions_angstrom": [[8.967, 6.445, 8.168], [1.184, 1.977, 12.409], [1.478, 1.94, 10.811], [4.904, 6.663, 9.827], [9.405, 0.626, 8.054], [8.541, 6.323, 12.311], [9.291, 4.88, 10.293], [9.169, 3.607, 6.299], [5.308, 5.463, 5.34], [5.487, 3.054, 13.164], [7.546, 8.888, 12.32], [7.442, 7.37, 11.763], [3.861, 8.103, 11.732], [7.286, 8.563, 7.932], [1.901, 3.538, 7.581], [2.816, 8.285, 15.387], [8.846, 0.167, 10.846], [1.988, 4.322, 8.973], [9.788, 10.483, 9.516], [2.872, 9.446, 9.663], [4.008, 9.13, 7.421], [3.583, 4.682, 9.12], [6.119, 5.39, 7.773], [0.86, 5.498, 8.841], [4.529, 0.032, 11.512], [7.29, 1.153, 12.646], [3.455, 10.267, 8.416], [7.689, 3.739, 11.921], [3.263, 9.468, 11.217], [6.698, 5.622, 6.221], [3.082, 10.198, 5.259], [0.649, 0.789, 9.986], [2.336, 0.606, 7.592], [8.244, 10.377, 12.339], [7.866, 4.524, 5.874], [4.035, 8.781, 16.332], [9.377, 0.523, 6.427], [7.292, 7.122, 5.865], [1.704, 3.716, 5.978], [3.676, 7.601, 5.125], [1.979, 0.696, 5.997], [2.065, 10.019, 12.086], [6.014, 6.726, 12.157], [3.804, 6.419, 7.305], [4.608, 0.813, 8.939], [2.531, 6.236, 13.307], [5.857, 2.247, 10.73], [8.884, 2.026, 5.975], [8.414, 7.812, 8.842], [9.402, 3.874, 7.884], [4.685, 5.792, 8.496], [0.396, 0.261, 5.85], [1.304, 3.395, 10.119], [2.077, 4.938, 14.199], [2.661, 4.949, 5.415], [9.754, 5.168, 8.789], [0.123, 4.007, 5.617], [10.056, 4.27, 12.857], [6.611, 2.572, 12.156], [1.302, 7.144, 12.911], [7.614, 7.438, 10.172], [7.172, 8.71, 6.298], [8.918, 4.792, 11.857], [3.114, 1.888, 10.75], [8.358, 9.813, 5.929], [4.127, 9.036, 5.804], [3.829, 6.07, 5.722], [2.122, 2.226, 5.422], [4.59, 6.714, 11.419], [4.592, 1.318, 10.471], [5.762, 9.239, 5.632], [9.659, 8.857, 9.197], [0.375, 6.871, 19.225], [7.308, 2.914, 17.586], [7.35, 4.199, 16.005], [3.819, 9.393, 22.178], [0.317, 5.511, 23.658], [2.066, 1.556, 23.281], [3.728, 3.122, 18.267], [7.314, 4.149, 22.188], [5.662, 5.629, 19.588], [2.067, 6.808, 23.286], [9.057, 5.559, 21.706], [7.319, 7.956, 23.713], [9.055, 0.308, 21.695], [0.317, 7.954, 23.708], [3.807, 9.659, 20.048], [0.316, 4.145, 22.183], [7.218, 1.622, 19.284], [10.265, 9.51, 16.128], [3.836, 6.931, 20.016], [5.57, 8.278, 21.897], [3.555, 5.687, 12.138], [2.066, 5.558, 21.702], [2.625, 2.311, 14.57], [2.165, 5.385, 16.281], [7.314, 2.704, 23.71], [7.316, 9.394, 22.178], [9.063, 3.032, 21.894], [9.005, 5.664, 19.568], [9.066, 8.278, 21.894], [0.315, 9.394, 22.179], [7.311, 0.262, 23.652], [0.269, 4.393, 20.035], [3.923, 8.239, 18.466], [0.347, 9.669, 19.968], [9.062, 1.558, 23.28], [5.565, 3.032, 21.896], [2.043, 0.45, 19.564], [5.568, 5.56, 21.704], [3.858, 1.68, 19.767], [5.606, 7.051, 18.083], [0.277, 3.002, 18.396], [4.689, 0.582, 14.561], [3.818, 0.259, 23.651], [2.068, 3.029, 21.891], [0.317, 2.702, 23.703], [9.02, 0.465, 19.573], [5.564, 0.309, 21.692], [3.817, 7.953, 23.708], [7.372, 4.467, 20.115], [2.067, 8.279, 21.894], [8.771, 6.778, 17.669], [5.568, 6.808, 23.291], [2.757, 6.653, 17.808], [8.943, 5.397, 16.156], [5.564, 1.554, 23.281], [9.044, 9.416, 18.313], [3.771, 4.392, 19.954], [0.308, 0.261, 23.651], [5.527, 0.565, 19.657], [0.212, 1.674, 19.866], [2.12, 5.79, 19.61], [1.89, 4.352, 18.119], [2.112, 9.418, 18.149], [1.98, 1.852, 18.039], [7.313, 5.512, 23.668], [9.065, 6.809, 23.29], [3.813, 2.701, 23.71], [3.817, 4.145, 22.185], [2.064, 0.306, 21.698], [8.994, 4.162, 18.09], [3.816, 5.511, 23.66], [3.717, 4.154, 16.392], [5.546, 9.646, 18.193], [3.421, 7.027, 14.507], [2.203, 9.564, 14.624], [0.76, 3.216, 14.033], [9.006, 0.497, 15.722], [2.913, 0.644, 13.583], [7.295, 8.302, 18.296], [9.214, 10.204, 13.647], [4.927, 2.839, 15.136], [7.109, 1.484, 16.031], [5.631, 10.392, 16.224], [7.291, 9.35, 16.254], [0.312, 4.48, 16.055], [9.197, 6.784, 14.909], [10.453, 8.294, 14.17], [9.277, 1.597, 17.681], [4.976, 1.671, 17.307], [10.089, 1.985, 15.026], [5.681, 4.005, 18.283], [0.323, 8.512, 17.929], [1.437, 7.525, 15.965], [7.266, 9.673, 20.054], [7.411, 6.945, 19.832]]}, "notes_on_the_results": {"known_limit": "Where our DFT code holds a lanthanide's 4f shell in the core, it uses pslibrary's PAW files with an added f projector. That projector was set by agreement with VASP, so a repeat in VASP isn't wholly independent. "}, "run_times": ["melt and quench of 2 cells with the learned potential PET-MAD, 64 runs (167 atoms): 2,020 to 5,222 s each on 4 vCPUs (AMD EPYC, Intel Xeon).", "r²SCAN relaxation in our DFT code, 128 runs (167 atoms): 122 to 805 s each on 16 vCPUs (AMD EPYC, Intel Xeon).", "HSE06 single point in our DFT code, 4 runs (167 atoms): 458 to 646 s each on 16 vCPUs (AMD EPYC)."]}